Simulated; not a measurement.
{"formula": "Al2AmSe4", "space_group": "Cccm", "property": "Bader charges", "method": {"name": "r²SCAN+rVV10, with Bader's analysis of the density", "program": "our DFT code", "known_error": "In our tests on over 100 crystals, our DFT code's and VASP's mean charges of an element differed by 0.01 e in the median, and by about 0.3 e at most, in perchlorates, where our DFT code's match a calculation with all the electrons."}, "notes": ["A Bader charge is not an oxidation state: in a salt it's usually smaller, and in an alloy it also counts how the atoms share the space.", "Our own script averages the atoms' charges, and gives any maximum of the density on a bond between two like atoms of a non-metal or metalloid to those atoms.", "The values leave out spin–orbit coupling.", "The remaining notes are on the crystal's structure and ground state.", "Nearly all the compounds of Am from which the hull is built are copies of like elements' compounds, so a missing competing phase is likelier than usual.", "A partly filled 5f shell has several states in r²SCAN, and a calculation can end in one that is up to 0.1 eV per atom above the lowest, with another gap and another ranking of the magnetic orders. In our tests against measurement, r²SCAN bound trivalent americium too weakly, by about 0.8 eV for each Am atom, and tetravalent by 0.4. So it can make americium divalent where it really isn't.", "The ground state's moments on americium are the spins alone, without the orbital moments that spin–orbit coupling brings. In trivalent americium, the usual kind, the orbital moment cancels the spin, so americium may really have no moment.", "r²SCAN puts the filled 5f levels of americium too high and the empty ones too low, so the real gap may be much wider than r²SCAN's.", "With spin–orbit coupling a gap in r²SCAN+rVV10 is usually too narrow, so it needn't be nearer the real one than the gap without.", "r²SCAN+rVV10 can choose the wrong magnetic order, or give one to a crystal that really has none."], "values": {"mean_charges_e": {"Al": 2.23, "Am": 1.44, "Se": -1.47}, "mean_basin_volumes_Å3": {"Al": 6.0, "Am": 24.5, "Se": 35.4}}, "structure": {"cell": {"a": 6.214, "b": 10.717, "c": 10.762}, "sites": [["Al", "8l", 0.0011, 0.2591, 0], ["Am", "4a", 0, 0, 0.25], ["Se", "8k", 0.25, 0.25, 0.1701], ["Se", "8l", 0.2365, 0.9199, 0]], "relaxed_in": "r²SCAN+rVV10", "starting_structure": "a guess, made by putting other elements into another crystal's structure, with its cell estimated from like compounds, by learned potentials and a fit to DFT's volumes"}, "ground_state": {"method": "r²SCAN+rVV10", "program": "our DFT code", "energy_above_hull_meV_per_atom": 0, "magnetic_order": "ferromagnetic"}, "run_times": {"this_property": ["Our DFT code, r²SCAN+rVV10 single point with Bader charges (14 atoms, 128 k-points, spin-polarised): 74 s on 16 vCPUs (Intel Xeon)."]}}